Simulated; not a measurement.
{"formula": "Ti6NbBi", "space_group": "Amm2", "property": "electric field gradients and quadrupole couplings", "method": {"name": "r²SCAN", "program": "dft", "known_error": "In our tests on 74 crystals, none a known magnet or with a U, 83 quadrupole couplings lay typically 10% from the measured ones, but small ones can be far off, and in four salts with nearly degenerate d orbitals Fe's Mössbauer splittings were mostly 1.6 to 3 times too large."}, "notes": ["The gradients are for atoms at rest. Vzz is the tensor's principal value of largest size. A coupling is the size of eQVzz/h, for the isotope's tabulated quadrupole moment Q (Stone, IAEA, INDC(NDS)-0833, 2021, and for Bi arXiv:2503.19488). A site's number counts its element's sites in the structure's order. The gradients are calculated with harder PAW data than usual, which can change the gradients at elements other than Bi by about a tenth.", "Spin–orbit coupling is left out, which can move the gradients at and beside Bi. In our tests it moved some heavy elements' by next to nothing, and Bi's in Bi₂Se₃ by over half.", "The gradients are those of the magnetic state, whose order, uneven filling of the orbitals or slight distortion can give a site a gradient or an asymmetry that the structure's symmetry forbids. Where it makes a site's atoms differ, the largest is given. An NQR line leaves out the hyperfine field of that order, which would split it.", "The remaining notes are on the crystal's structure and ground state.", "r²SCAN can give a metal moments that are too large, or that the real one lacks, and can choose the wrong order."], "caution": "Some of these results are doubtful; see the notes after them.", "values": {"sites": {"Ti1": {"Vzz_1e21_V_per_m2": -2.35, "asymmetry": 0.1, "isotope": "49Ti", "quadrupole_coupling_size_MHz": 14.0, "highest_NQR_line_MHz": 3.0}, "Ti2": {"Vzz_1e21_V_per_m2": 7.33, "asymmetry": 0.07, "isotope": "49Ti", "quadrupole_coupling_size_MHz": 43.8, "highest_NQR_line_MHz": 9.38}, "Ti3": {"Vzz_1e21_V_per_m2": -3.09, "asymmetry": 0.83, "isotope": "49Ti", "quadrupole_coupling_size_MHz": 18.4, "highest_NQR_line_MHz": 3.66}, "Ti4": {"Vzz_1e21_V_per_m2": 3.99, "asymmetry": 0.1, "isotope": "49Ti", "quadrupole_coupling_size_MHz": 23.8, "highest_NQR_line_MHz": 5.1}, "Nb": {"Vzz_1e21_V_per_m2": -5.75, "asymmetry": 0.68, "isotope": "93Nb", "quadrupole_coupling_size_MHz": 44.5, "highest_NQR_line_MHz": 7.13}, "Bi": {"Vzz_1e21_V_per_m2": -10.4, "asymmetry": 0.4, "Vzz_axis": "along c", "isotope": "209Bi", "quadrupole_coupling_size_MHz": 106, "highest_NQR_line_MHz": 17.4}}}, "structure": {"cell": {"a": 4.577, "b": 6.741, "c": 9.45}, "sites": [["Ti", "2a", 0, 0, 0], ["Ti", "2b", 0.5, 0, 0.2309], ["Ti", "4d", 0, 0.2213, 0.2451], ["Ti", "4e", 0.5, 0.2398, 0.4882], ["Nb", "2a", 0, 0, 0.4909], ["Bi", "2b", 0.5, 0, 0.7426]], "relaxed_in": "r²SCAN", "starting_structure": "a calculated one from the Alexandria database"}, "ground_state": {"method": "r²SCAN", "program": "dft", "energy_above_hull_meV_per_atom": 38, "magnetic_order": "antiferromagnetic"}, "notes_on_the_results": {"notes": ["By Löwdin's projections, Bi's p orbital along the axis of Vzz holds 1.30 electrons, and the two across it 1.29 each on average. These counts move charge from anions to cations, so they compare only between sites with like neighbours, and to about 0.03 electron. In our tests an imbalance of under 0.2 electron followed the gradient poorly.", "At Ti1, Ti2, Ti3, Ti4 and Nb, a coarser mesh of k-points may change the gradient by up to a quarter, or by 0.04 × 10²¹ V/m² where it is small.", "Where the asymmetry is near 1, Vzz's sign and axis say little."]}, "run_times": {"this_property": ["r²SCAN single point with electric field gradients, 2 runs (16 atoms, spin-polarised, 800 eV cutoff): 3.1 min (320 k-points) and 4.3 min (630 k-points) on 16 vCPUs (AMD EPYC).", "r²SCAN single point (16 atoms, 324 k-points, spin-polarised): 99 s on 16 vCPUs (AMD EPYC).", "Together these used 2.4 vCPU-hours."]}}